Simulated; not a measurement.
{"film": "amorphous Ga₂O₃", "guest": "Au", "charge": "+1", "method": "Plane-wave PAW DFT in our DFT code, at Γ, in fixed periodic cells with one added atom of the guest. Many starts were proposed by a learned potential, and r²SCAN found every structure here, with a cutoff of 330 eV, coarse grids and a held total spin. Energies are single points at those structures, with a free spin and the program's search for lower electronic states, in r²SCAN, r²SCAN+rVV10 and PBEsol at 570 eV, and in HSE06 and DD-PBE0 at 510 eV. (The cutoffs are smooth, and the program's warnings quote their upper ends, 10% higher.) Another method may prefer another site, spin or path than r²SCAN's. DD-PBE0 is PBE0 with 1/ε∞ of exact exchange, here 0.29. A full shell with a wide gap was tested for a magnetic state only in r²SCAN. There is no spin–orbit coupling, and no thermal or zero-point term. A cell's highest filled and lowest empty Kohn–Sham levels are given where they lie at the guest, shifted for its images, which can put them outside the gap.", "cells": "The film is modelled by 6 periodic cells, with no surface, which were chosen from 8 for a low energy and a wide gap. First the learned potential PET-MAD-S 1.6 quenched them from the melt at a median rate of about 50 K/ps, with springs to keep hot anions from pairing. r²SCAN, in an earlier build of our DFT code, then aged each by keeping whichever of over 100 local disturbances lowered it, and r²SCAN+rVV10 relaxed it to zero stress. This record uses 2 of them.", "check_against_measurements": "This film and charge haven't been checked. In the method's main check, which it missed, singly charged ions' barriers in SiO₂ and As₂Se₃ were about a quarter too low. Six looser comparisons were from 56% too low to 31% too high, and four disputed or doubtful measurements were missed by factors of 2 to 9.", "known_errors": "Cells' barriers scatter by a median 21% of their mean. A missed chain leaves a barrier too high, and a missed site too low. Searched twice as hard from another seed, 11 barriers under 2.8 eV moved by a mean of 7% (37% at worst). Higher ones are usually too high: 11 moved by a mean of 12% (39% at worst), mostly downwards. The RPA, at r²SCAN's structures, differed from 113 full shells' barriers by a mean of 4%, and VASP's r²SCAN from 14 barriers by 1%. In cells four times as large, 9 barriers at charge +1 moved by a mean of 1.4%, and 3 other saddles weren't found again. Real films have rarer and deeper traps, and other defects, than a few small cells do.", "film_alone": {"atoms_in_a_cell": {"Ga": 42, "O": 63}, "density_g_per_cm3": 5.33, "r²SCAN_permittivity_at_Γ_as_a_median_of_three_cells": {"static": 11.27, "optical": 3.47}, "gap_at_Γ_eV": {"r²SCAN": 2.6, "r²SCAN+rVV10": 2.55, "PBEsol": 1.95, "HSE06": 3.78, "DD-PBE0": 4.93}}, "definitions": "A cell's barrier is the highest top on the lowest chain of hops found that takes the guest from its lowest site to a site at least 10 Å away, and counts from the lowest site. The search, in r²SCAN, pulled the guest from the low sites in many directions, ran elastic bands between some of them, converged the saddles that mattered, and relaxed to both sides of each. The other methods were run only at the first site and r²SCAN's one or two highest tops, so they can miss their own highest. It's that atom's own barrier, with no field and no other defect. The charge is the whole cell's, and the barrier has no correction for its images. The film's strain energy is that of its atoms as they stand, with the guest taken away, over the untouched film. Its lasting change compares the last site with the first, each emptied and relaxed. Two of the film's atoms count as bonded up to 0.33 Å over their covalent radii's sum, unless both are Si, Ge, B or P and they share two or more N, O or C neighbours. A bond is listed as broken or made only if their distance also changes by over 0.5 Å, and a metal's contacts with metals, Si or Ge aren't listed.", "this_charge's_mean_energy_over_the_stablest_at_mid-gap_eV": {"r²SCAN": 0.0, "HSE06": 0.0}, "mean_barrier_eV": {"r²SCAN": 3.47, "r²SCAN+rVV10": 3.44, "PBEsol": 3.18, "HSE06": 3.57, "DD-PBE0": 3.64}, "methods_spread_percent_of_r²SCAN's": 13, "methods_agree_on_the_cells'_order": true, "rates": {"about": "log₁₀ of the rate a second of such a move, from each method's mean barrier, with an assumed prefactor of 10¹³ a second, no field, and the film and the charge unchanged. An error of 0.2 eV is 1.5 powers of ten at 400 °C.", "100 °C": {"r²SCAN": -33.9, "r²SCAN+rVV10": -33.5, "PBEsol": -29.9, "HSE06": -35.2, "DD-PBE0": -36.2, "r²SCAN's_slowest_and_fastest_cells": [-42.3, -25.3]}, "400 °C": {"r²SCAN": -13.0, "r²SCAN+rVV10": -12.8, "PBEsol": -10.8, "HSE06": -13.7, "DD-PBE0": -14.3, "r²SCAN's_slowest_and_fastest_cells": [-17.7, -8.2]}}, "by_cell": {"cell 1": {"search": "7 paths that a learned potential proposed, 354 pulls and 9 bands met 143 sites and 33 converged saddles, in 10,863 force calls, of which the last 4,777 gained little or nothing.", "barrier_eV": {"r²SCAN": 4.09, "r²SCAN+rVV10": 4.05, "PBEsol": 3.79, "HSE06": 4.21, "DD-PBE0": 4.31}, "r²SCAN": {"lowest_site": {"film's_bonds_changed": {"broken": {"Ga–O": 2}, "made": {"Ga–O": 2}}, "neighbours_Å": "O 1.98, O 2.01, Ga 2.58", "guest's_Bader_charge_e": 0.45, "cell's_moment_μB": 0, "highest_filled_level": {"over_the_film's_valence_edge_eV": 0.1, "share_on_the_guest": 0.43}, "film's_strain_energy_eV": 0.97, "atoms_within_3.6_Å_of_the_guest_xyz": "O 1.27 0.22 1.51; O -1.13 -0.18 -1.65; Ga 0.66 -0.79 -2.37; O -0.53 2.60 -1.10; Ga 0.83 -1.41 2.48; Ga 0.41 1.49 2.56; O -0.97 -2.04 2.06; O -1.45 1.05 2.57; O 2.53 -1.14 -1.71; O 0.48 1.14 -3.05; Ga -1.37 1.64 -2.55; O 1.88 -2.54 1.36; O 0.64 -2.72 -2.09; Ga 1.18 2.69 -2.05"}, "highest_top": {"distance_from_the_lowest_site_Å": 6.7, "film's_bonds_changed_since_then": {"broken": {"Ga–O": 8}, "made": {"Ga–O": 4}}, "neighbours_Å": "O 2.10, O 2.24, O 2.42, Ga 2.66", "guest's_Bader_charge_e": 0.45, "cell's_moment_μB": 0, "film's_strain_energy_eV": 2.69, "atoms_within_3.6_Å_of_the_guest_xyz": "O 1.05 0.88 -1.59; O -1.49 0.71 1.52; O -0.25 -2.13 1.12; Ga 0.21 1.69 2.04; Ga -0.14 2.38 -1.21; O 0.43 -2.18 -1.70; O 2.04 1.13 1.59; Ga -0.98 -1.00 2.52; Ga 0.43 -0.62 -2.80; Ga -0.89 -2.73 -0.47; O -0.27 2.96 0.58; O -2.46 -1.72 -0.48; O -1.53 1.64 -2.16; O 0.34 0.06 3.14; O 3.13 -1.49 -0.03; Ga 2.21 -0.36 2.74; O -1.51 -0.88 -3.14"}, "hops": [{"top_eV": 1.35, "neighbours_at_the_top_Å": "O 2.00, O 2.45", "next_site_eV": 0.16, "neighbours_there_Å": "O 2.05, O 2.07, Ga 2.95", "guest_moves_Å": 4.0, "film's_largest_move_Å": 0.3, "lesser_sites_passed": 4}, {"top_eV": 2.11, "neighbours_at_the_top_Å": "O 2.08, O 2.12", "next_site_eV": 1.08, "neighbours_there_Å": "O 1.95, O 2.00, Ga 2.52, O 2.59", "guest_moves_Å": 2.4, "film's_largest_move_Å": 1.4, "lesser_sites_passed": 3}, {"top_eV": 3.95, "neighbours_at_the_top_Å": "O 2.14, O 2.31, O 2.41, Ga 2.49, Ga 2.51", "next_site_eV": 2.23, "neighbours_there_Å": "O 1.94, O 1.97, Ga 2.58, Ga 2.73", "guest_moves_Å": 4.0, "film's_largest_move_Å": 1.8, "lesser_sites_passed": 10}, {"top_eV": 4.09, "neighbours_at_the_top_Å": "O 2.10, O 2.24, O 2.42, Ga 2.66", "next_site_eV": 2.18, "neighbours_there_Å": "O 2.05, O 2.14, Ga 2.42, O 2.47, O 2.56", "guest_moves_Å": 4.9, "film's_largest_move_Å": 1.3, "lesser_sites_passed": 2}, {"top_eV": 3.87, "neighbours_at_the_top_Å": "O 2.23, O 2.31, O 2.32, O 2.40, Ga 2.41, Ga 2.65, Ga 2.70", "next_site_eV": 2.81, "neighbours_there_Å": "O 2.00, O 2.01, Ga 2.40, O 2.58", "guest_moves_Å": 2.0, "film's_largest_move_Å": 0.8}, {"top_eV": 3.97, "neighbours_at_the_top_Å": "O 2.13, O 2.22, O 2.33, Ga 2.51, Ga 2.56, O 2.58, Ga 2.76", "next_site_eV": 3.59, "neighbours_there_Å": "O 2.02, O 2.14, Ga 2.56, O 2.57, O 2.60", "guest_moves_Å": 2.1, "film's_largest_move_Å": 0.9, "lesser_sites_passed": 1}], "film's_bonds_changed_at_the_end": {"broken": {"Ga–O": 3}, "made": {"Ga–O": 2}}, "lasting_change_in_the_film_eV": -0.14}}, "cell 2": {"search": "5 paths that a learned potential proposed, 451 pulls and 12 bands met 153 sites and 38 converged saddles, in 11,415 force calls, of which the last 4,813 gained little or nothing.", "barrier_eV": {"r²SCAN": 2.84, "r²SCAN+rVV10": 2.83, "PBEsol": 2.57, "HSE06": 2.93, "DD-PBE0": 2.97}, "r²SCAN": {"lowest_site": {"film's_bonds_changed": {"broken": {"Ga–O": 7}, "made": {"Ga–O": 7}}, "neighbours_Å": "O 2.02, O 2.03, Ga 2.71, Ga 3.03, Ga 3.06", "guest's_Bader_charge_e": 0.39, "cell's_moment_μB": 0, "highest_filled_level": {"over_the_film's_valence_edge_eV": 0.01, "share_on_the_guest": 0.38}, "film's_strain_energy_eV": 1.27, "atoms_within_3.6_Å_of_the_guest_xyz": "O 0.31 -1.28 -1.54; O -0.37 1.18 1.61; Ga -2.19 -1.52 0.51; O -2.45 -0.76 -1.17; Ga 1.41 0.98 2.31; O -1.03 -1.72 2.08; O 2.81 -0.55 -0.59; O 2.01 2.05 0.68; Ga -2.36 1.20 -1.48; Ga 2.63 1.29 -0.90; Ga -1.42 0.10 2.76; Ga -1.21 -1.20 -2.60; O -0.95 2.57 -1.48; O 1.70 1.37 -2.46; Ga 2.07 -1.92 -1.71; O -1.39 0.67 -3.08; O 2.67 -0.41 2.26; O -3.00 -0.19 1.86"}, "highest_top": {"distance_from_the_lowest_site_Å": 9.5, "film's_bonds_changed_since_then": {"broken": {"Ga–O": 9}, "made": {"Ga–O": 7}}, "neighbours_Å": "O 2.06, O 2.07, Ga 2.36, O 2.39, O 2.48, Ga 2.89", "guest's_Bader_charge_e": 0.42, "cell's_moment_μB": 0, "highest_filled_level": {"over_the_film's_valence_edge_eV": 0.12, "share_on_the_guest": 0.34}, "film's_strain_energy_eV": 3.06, "atoms_within_3.6_Å_of_the_guest_xyz": "O -0.51 -1.84 -0.78; O 0.63 1.61 1.14; Ga -1.69 -1.50 0.66; O 2.29 0.21 -0.67; O 0.20 -1.16 2.19; Ga 1.78 2.11 -0.25; Ga -0.81 1.47 -2.35; Ga 1.77 0.01 -2.45; O 1.00 2.08 -2.01; O 0.03 -0.07 -3.09; O -2.63 -0.31 1.73; Ga 3.20 -0.57 0.74; O -1.19 2.95 -1.03; O -2.58 1.08 -1.94; Ga -1.96 1.11 2.66; Ga 1.15 0.16 3.33; Ga 0.56 -3.10 -1.72"}, "hops": [{"top_eV": 2.65, "neighbours_at_the_top_Å": "O 2.04, O 2.21, O 2.24, Ga 2.32, O 2.34", "next_site_eV": 1.29, "neighbours_there_Å": "O 1.97, O 2.01, Ga 2.44", "guest_moves_Å": 3.5, "film's_largest_move_Å": 1.4, "lesser_sites_passed": 4}, {"top_eV": 1.78, "neighbours_at_the_top_Å": "O 2.13, O 2.19", "next_site_eV": 1.15, "neighbours_there_Å": "O 2.12, O 2.24, O 2.60", "guest_moves_Å": 1.1, "film's_largest_move_Å": 1.3, "lesser_sites_passed": 2}, {"top_eV": 1.88, "neighbours_at_the_top_Å": "O 2.04, O 2.22, O 2.33, Ga 2.59", "next_site_eV": 0.88, "neighbours_there_Å": "O 1.99, O 2.00, Ga 2.78", "guest_moves_Å": 3.6, "film's_largest_move_Å": 0.5, "lesser_sites_passed": 2}, {"top_eV": 2.1, "neighbours_at_the_top_Å": "O 2.00, O 2.26, O 2.28, Ga 2.63", "next_site_eV": 1.29, "neighbours_there_Å": "O 2.12, O 2.12, O 2.49, Ga 2.87", "guest_moves_Å": 3.9, "film's_largest_move_Å": 0.4, "lesser_sites_passed": 4}, {"top_eV": 2.21, "neighbours_at_the_top_Å": "O 2.06, O 2.27, Ga 2.92", "next_site_eV": 1.48, "neighbours_there_Å": "O 1.95, O 2.01", "guest_moves_Å": 1.6, "film's_largest_move_Å": 1.3, "lesser_sites_passed": 1}, {"top_eV": 2.84, "neighbours_at_the_top_Å": "O 2.06, O 2.07, Ga 2.36, O 2.39, O 2.48, Ga 2.89", "next_site_eV": 2.28, "neighbours_there_Å": "O 2.22, O 2.28, O 2.44, Ga 2.60, Ga 2.75", "guest_moves_Å": 2.9, "film's_largest_move_Å": 1.6, "lesser_sites_passed": 3}], "film's_bonds_changed_at_the_end": {"broken": {"Ga–O": 7}, "made": {"Ga–O": 6}}, "lasting_change_in_the_film_eV": -0.11}}}, "doubts": ["Some of these results are doubtful; see the notes after them."], "notes_on_the_results": {"doubts": ["In the single step over the highest top in cell 2, one of the film's atoms moves 1.4 Å, and the guest only 0.4 Å. That may be what frees the guest, or a lower chain may avoid it."]}, "run_times": ["further relaxations at one charge, in r²SCAN at the searches' cutoff, in our DFT code, 2 runs (106 atoms): 45 to 53 s each on one H100.", "a stretch of the search for hops, in r²SCAN at the searches' cutoff, in our DFT code, 4 runs (106 atoms): 289 to 847 s each on one H100.", "searches for saddles and their ends with a learned potential, and not DFT, 4 runs (106 atoms): 178 to 503 s each on one shared H100.", "saddles from proposed paths, in r²SCAN at the searches' cutoff, in our DFT code, 2 runs (106 atoms): 66 to 129 s each on one H100.", "bands that could complete a lower chain, in r²SCAN at the searches' cutoff, in our DFT code, 2 runs (106 atoms): 25 to 27 s each on one H100.", "single points in r²SCAN, with the search for lower states, in our DFT code, 8 runs (105 to 106 atoms): 42 to 465 s each on 8 vCPUs (AMD EPYC 9755).", "single points in r²SCAN, then r²SCAN+rVV10, then PBEsol, with the search for lower states, in our DFT code, 6 runs (106 atoms): 115 to 167 s each on 8 vCPUs (AMD EPYC 9755).", "single points in HSE06, then DD-PBE0, with the search for lower states, in our DFT code, 6 runs (106 atoms): 16 to 28 s each on one H100.", "relaxations of the film with the guest taken out, in r²SCAN at the searches' cutoff, in our DFT code, 2 runs (105 atoms): 225 to 371 s each on 4 vCPUs (AMD EPYC 9755)."]}